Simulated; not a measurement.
{"formula": "Al2Te2IBr", "space_group": "Cm", "property": "refractive index and optical absorption", "method": {"name": "r²SCAN+rVV10 by independent particles, moved to HSE06's gap, without excitons, local fields, phonons or spin–orbit coupling", "program": "dft", "known_error": "In our tests on 54 crystals with direct gaps over 1.2 eV, it missed the refractive index measured below the gap by 3% on average, while Abbe numbers were about a quarter too high, and absorption near the edge was often only half the measured."}, "notes": ["Local fields would lower the index and the absorption most for light polarised perpendicular to its chains. If p, d or f levels of Te and I form a band edge, spin–orbit coupling mixes them, which can brighten a weak or forbidden transition, though not one that parity forbids, and can shrink the spread between polarisations.", "The onsets share the error of HSE06's gap. In our tests on 150 semiconductors to which it gave 1 to 4 eV, HSE06 missed the measured gap by 0.3 eV on average, and was up to about 1 eV too narrow in ionic ones.", "Coordinates of k are in the reciprocal axes of the conventional cell.", "The remaining notes are on the crystal's structure and ground state.", "The gap in r²SCAN+rVV10 is typically 20 to 30% too narrow, by our tests.", "With spin–orbit coupling a gap in r²SCAN+rVV10 is usually too narrow, so it needn't be nearer the real one than the gap without."], "caution": "Some of these results are doubtful; see the notes after them.", "structure": {"cell": {"a": 15.705, "b": 4.085, "c": 6.686, "beta": 94.14}, "sites": [["Al", "2a", 0, 0, 0], ["Al", "2a", 0.3394, 0, 0.0816], ["Te", "2a", 0.4985, 0, 0.2542], ["Te", "2a", 0.8406, 0, 0.8272], ["I", "2a", 0.2283, 0, 0.3291], ["Br", "2a", 0.1006, 0, 0.7725]], "relaxed_in": "r²SCAN+rVV10", "starting_structure": "a calculated one from the Open Quantum Materials Database"}, "values": {"refractive_index_at_long_wavelengths": 2.21, "electronic_permittivity": 4.88, "refractive_index_at_589_nm": 2.32, "refractive_index_at_589_nm_by_polarisation": {"along c": 2.26, "along a": 2.3, "along b": 2.39}, "birefringence_at_long_wavelengths": 0.094, "birefringence_at_589_nm": 0.136, "abbe_number": 15, "onset_of_direct_absorption_at_1_per_μm_eV": 3.36, "onset_above_band_gap_eV": 0.74, "onset_of_direct_absorption_at_10_per_μm_eV": 4.02, "direct_absorption_at_589_nm_per_μm": 0, "efficiency_of_an_ideal_solar_cell_0.5_μm_thick_by_direct_absorption_percent": 2.9}, "ground_state": {"method": "r²SCAN+rVV10", "program": "dft", "energy_above_hull_meV_per_atom": 19, "magnetic_order": "none"}, "notes_on_the_results": {"notes": ["Every transition is moved up by 0.43 eV, which makes the least direct gap 2.80 eV, as in HSE06. The band gap in HSE06 is 2.62 eV, and without phonons nothing is absorbed between the two.", "The transition across r²SCAN+rVV10's least direct gap, at a point near k = (0.28, 0, −0.39), is weak: its Kane energy 2|p|²/m is 0.05 eV, as a mean over polarisations. The first transition at that point whose mean Kane energy is 1 eV or more lies 1.18 eV higher.", "Direct absorption that is under 1 per μm, but can still matter in a thick piece, begins at the least direct gap of 2.80 eV.", "Some polarisation reaches 1 per μm at 2.87 eV, and at 3.91 eV all of them do, a spread of 1.04 eV. The first polarisation lies along b and the last at 27° from a, 90° apart. In between, the strongest absorption falls back to 0.93 per μm, at 3.18 eV.", "Up to 10 eV, the mean ε₂, smoothed by 0.1 eV, has a peak of 11 at 6.5 eV.", "Sunlight (AM1.5G) offers 4.8 mA/cm² above the band gap of 2.62 eV, of which a film 500 nm thick on a mirror, with no reflection at its front, absorbs 1.4 by direct transitions. With only the radiative loss of a perfect absorber with that gap, a film's efficiency would be 2.9%.", "Spin–orbit coupling, which is left out, narrows the least direct gap by 0.20 eV, and may move the onsets by as much. The Abbe number would be lower, with the edge so near to blue light.", "The remaining notes are on the crystal's structure and ground state.", "The crystal's relaxation moved far from the starting structure."]}, "run_times": {"this_property": ["HSE06 single point with band energies (6 atoms, 48 k-points, bands at 1 k-point): 14 s on 16 vCPUs (AMD EPYC).", "r²SCAN+rVV10 single point with independent-particle optics (6 atoms, 120 k-points, 60-point k-mesh for the optics, 68 bands, k·p interpolation between the k-points): 59 s on 4 vCPUs (Intel Xeon).", "r²SCAN+rVV10 single point with independent-particle optics (6 atoms, 120 k-points, 1 k-point for the optics, 13 empty bands): 47 s on 4 vCPUs (Intel Xeon).", "Together these used 11 vCPU-minutes."]}}